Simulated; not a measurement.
{"formula": "YMgZr2N", "space_group": "P4/mmm", "property": "plasma frequency and Fermi velocity", "method": {"name": "r²SCAN", "program": "The DFT code and BoltzTraP2 26.3.1", "known_error": "In our tests on 28 metals, its plasma frequencies missed the measured ones by 13% in the median and were mostly too high, most of all in the magnets Fe and FeSn, at 1.7 and 2.6 times the measured."}, "notes": ["BoltzTraP2 interpolated the bands from 196 irreducible k-points. The sums over the Fermi surface are at 300 K, without spin–orbit coupling. The plasma frequency is Drude's, unscreened. All electrons are taken to have one mean free path λ, which isn't calculated. Correlations that make electrons heavier are left out."], "structure": {"cell": {"a": 4.54, "c": 4.817}, "sites": [["Y", "1a", 0, 0, 0], ["Mg", "1c", 0.5, 0.5, 0], ["Zr", "2e", 0, 0.5, 0.5], ["N", "1b", 0, 0, 0.5]], "relaxed_in": "r²SCAN", "starting_structure": "a calculated one from the Alexandria database"}, "values": {"plasma_frequency_eV": 3.78, "rms_fermi_velocity_1e5_m_per_s": 4.71, "resistivity_times_mean_free_path_1e-16_ohm_m2": 16.5, "lowest_plasma_frequency_eV": 3.72, "highest_plasma_frequency_eV": 3.9, "resistivity_times_mean_free_path_along_best_axis_1e-16_ohm_m2": 15.8, "resistivity_times_mean_free_path_along_worst_axis_1e-16_ohm_m2": 16.9}, "ground_state": {"method": "r²SCAN", "program": "dft", "energy_above_hull_meV_per_atom": 96, "magnetic_order": "none"}, "notes_on_the_results": {"notes": ["The plasma frequency is 3.72 eV in the ab plane and 3.90 along c, with a root mean square of 3.78. On their own k-mesh, these sums have 0.49 states per eV and atom at the Fermi level.", "The resistivity times λ is 16.9 × 10⁻¹⁶ Ω m² in the ab plane and 15.8 along c, with a harmonic mean of 16.5."]}, "run_times": {"this_property": ["r²SCAN single point with band energies, 3 runs (5 atoms, 432 k-points): from 12 s (bands at 84 k-points) to 30 s (bands at 320 k-points) on 4 vCPUs (Intel Xeon), summing to 58 s.", "BoltzTraP2, band interpolation and Boltzmann transport, 2 runs (5 atoms, 5 bands): 4 s (84 irreducible k-points) and 6 s (196 irreducible k-points) on 4 vCPUs (AMD EPYC).", "Together these used 4.5 vCPU-minutes."]}}